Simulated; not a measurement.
{"formula": "Ge3N4", "space_group": "P6_3/m", "property": "effective masses", "method": {"name": "r²SCAN without spin–orbit coupling or phonons, as the bare bands' conductivity masses, averaged over each edge's carriers at 300 K", "program": "The DFT code and BoltzTraP2 26.3.1"}, "notes": ["A carrier's mass is the harmonic mean over directions.", "The distance to the next band is the least at one k-point, among the states within 0.1 eV of the edge.", "The remaining notes are on the crystal's structure and ground state.", "The gap in r²SCAN is typically 20 to 30% too narrow, by our tests."], "caution": "Some of these results are doubtful; see the notes after them.", "values": {"electron_mass_mₑ": 0.27, "electron_masses_by_direction_mₑ": {"in the ab plane": 0.28, "along c": 0.24}, "electron_density_of_states_mass_mₑ": 0.26, "effective_density_of_conduction_states_at_300_K_per_cm3": 3.3e+18, "conduction_bottom_at": "Γ", "distance_to_the_next_conduction_band_eV": 1.3, "hole_mass_mₑ": 3.1, "hole_masses_by_direction_mₑ": {"in the ab plane": 8.4, "along c": 1.4}, "hole_density_of_states_mass_mₑ": 5.8, "effective_density_of_valence_states_at_300_K_per_cm3": 3.5e+20, "valence_top_at": "Γ", "distance_to_the_next_valence_band_eV": 0.0}, "structure": {"cell": {"a": 8.043, "c": 3.08}, "sites": [["Ge", "6h", 0.1713, 0.4063, 0.25], ["N", "2c", "1/3", "2/3", 0.25], ["N", "6h", 0.3306, 0.3028, 0.25]], "relaxed_in": "r²SCAN", "starting_structure": "a calculated one from the Materials Project"}, "ground_state": {"method": "r²SCAN", "program": "dft", "energy_above_hull_meV_per_atom": 0, "magnetic_order": "none"}, "notes_on_the_results": {"on_the_method": {"known_error": "We have no test on bands as narrow as its holes', whose masses depend strongly on the functional, and whose real carriers often hop as small polarons, while in our tests the electrons' masses of 12 semiconductors were 8% off HSE06's."}}, "run_times": {"this_property": ["r²SCAN single point with band energies, 2 runs (14 atoms, 72 k-points): 5 s (bands at 33 k-points) and 10 s (bands at 35 k-points) on 4 vCPUs (AMD EPYC).", "r²SCAN single point with band energies, 4 runs (14 atoms, 72 k-points): from 4 s (bands at 113 k-points) to 18 s (bands at 320 k-points) on 16 vCPUs, summing to 47 s.", "BoltzTraP2, band interpolation and Boltzmann transport (14 atoms, 4 bands, 368 irreducible k-points): 23 s on 4 vCPUs (AMD EPYC).", "Together these used 15 vCPU-minutes."]}}